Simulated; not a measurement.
{"formula": "Sr2BiAlS5", "space_group": "Cmc2_1", "property": "lattice thermal conductivity", "of": {"temperature_K": 600}, "method": {"name": "the phonons' Boltzmann equation with three-phonon, four-phonon and isotope scattering, and wave-like tunnelling between branches, on forces from r²SCAN", "program": "The DFT code, phono3py 4.13 and FourPhonon 1.3, with our own scripts for the force constants", "known_error": "In our test of r²SCAN near 300 K on 7 crystals with such strongly damped phonons, it was typically a factor of 1.4 from the measured value, and mostly too low."}, "notes": ["The crystal is taken as perfectly ordered, and any mixing of its elements on one kind of site, as in a solid solution, would usually lower the conductivity, and greatly if their masses differ widely.", "The conductivity is a mean over directions, for the perfect lattice as it is at 0 K, whether or not that survives to this temperature.", "The force constants were fitted to the forces in 78 randomly displaced supercells, with Born charges found by perturbation theory with r²SCAN.", "The strongest bonds set the cubic forces' share, which says little of a loosely held atom.", "The carriers' medians are weighted by the heat that each mode carries, and that of the free path needn't be the product of the other two. These medians follow whichever modes still carry the heat, so more scattering can raise them.", "The carriers' speed along a direction is only its part that way, and the figures that name no direction are of the mean.", "Branches are counted from the lowest at each wavevector.", "The phonons' mesh has 390 wavevectors, and a listed mode's share of the heat is that of all its equivalent wavevectors together. The modes nearest Γ also stand for the longer waves that the mesh misses, so their shares, and those of the lowest frequencies, depend on the mesh. The four-phonon rates are sampled at random, so the lifetime and share of a mode that is scattered mostly that way can be far off.", "Tunnelling between branches is in the conductivity, and is left out of the shares of the heat and of the medians.", "An element's sites are numbered in the order in which the structure lists them.", "Wavevectors q are in the reciprocal axes of the conventional cell.", "The vibrations are calculated without spin–orbit coupling, which can shift them with such heavy atoms.", "The remaining notes are on the crystal's structure and ground state.", "Without spin–orbit coupling, the gap in r²SCAN of a compound of Pb, Bi or Po can be far wider than the real one, as it is in PbTe and Bi₂Te₃.", "With spin–orbit coupling a gap in r²SCAN is usually too narrow, so it needn't be nearer the real one than the gap without."], "caution": "Some of these results are doubtful; see the notes after them.", "values": {"conductivity_W_per_m_K": 0.83, "conductivity_by_axis_W_per_m_K": {"a": 1.4, "b": 0.56, "c": 0.56}, "isotopically_pure_conductivity_W_per_m_K": 0.83, "conductivity_in_100_nm_grains_W_per_m_K": 0.75, "conductivity_by_axis_within_one_100_nm_grain_W_per_m_K": {"a": 1.3, "b": 0.48, "c": 0.5}, "frequency_below_which_heat_is_carried_in_100_nm_grains_cm-1": {"50%": 46, "90%": 296}, "percent_of_heat_by_the_lowest_three_branches_in_100_nm_grains": 51, "lattice_thermal_diffusivity_mm2_per_s": 0.5, "isochoric_heat_capacity_MJ_per_m3_K": 1.65, "heat_carriers": {"median_free_path_nm": 6.5, "median_speed_km_per_s": 1.9, "median_lifetime_ps": 3.5, "percent_of_heat_capacity_that_carries_half_the_heat": 1.1}, "heat_carriers_along_the_best_direction": {"median_speed_km_per_s": 1.5, "median_lifetime_ps": 2.2, "percent_of_heat_capacity_that_carries_half_the_heat": 2.2}, "heat_carriers_along_the_worst_direction": {"median_speed_km_per_s": 1.7, "median_lifetime_ps": 8.7, "percent_of_heat_capacity_that_carries_half_the_heat": 0.12}, "frequency_below_which_heat_is_carried_cm-1": {"50%": 39, "90%": 234}, "percent_of_heat_by_frequency_cm-1": {"0 to 50": 60, "50 to 100": 16, "100 to 150": 9, "150 to 200": 3, "200 to 250": 2, "250 to 300": 1, "300 to 350": 2, "350 to 400": 3, "over 400": 4}, "percent_of_heat_by_branch": {"1": 21, "2": 21, "3": 15, "4": 4, "5": 3, "6": 2, "7 to 54": 33}, "modes_that_carry_the_most_heat": [{"branch": 2, "at": "q = (1/13, 1/3, 1/5)", "equivalent_wavevectors": 8, "frequency_cm-1": 25, "speed_km_per_s": 2.3, "lifetime_ps": 12, "percent_of_heat": 3.1}, {"branch": 1, "at": "q = (1/13, 0, 0)", "equivalent_wavevectors": 2, "frequency_cm-1": 17, "speed_km_per_s": 2.5, "lifetime_ps": 27, "percent_of_heat": 3.0}, {"branch": 3, "at": "q = (0, 1/3, 0)", "equivalent_wavevectors": 2, "frequency_cm-1": 24, "speed_km_per_s": 3.6, "lifetime_ps": 13, "percent_of_heat": 2.9}, {"branch": 1, "at": "q = (1/13, 0, 1/5)", "equivalent_wavevectors": 4, "frequency_cm-1": 20, "speed_km_per_s": 2.3, "lifetime_ps": 20, "percent_of_heat": 2.9}, {"branch": 2, "at": "q = (0, 1/3, 0)", "equivalent_wavevectors": 2, "frequency_cm-1": 16, "speed_km_per_s": 2.5, "lifetime_ps": 28, "percent_of_heat": 2.8}, {"branch": 3, "at": "q = (0, 0, 1/5)", "equivalent_wavevectors": 2, "frequency_cm-1": 20, "speed_km_per_s": 3.7, "lifetime_ps": 15, "percent_of_heat": 2.6}, {"branch": 2, "at": "q = (1/13, 0, 1/5)", "equivalent_wavevectors": 4, "frequency_cm-1": 20, "speed_km_per_s": 2.3, "lifetime_ps": 14, "percent_of_heat": 2.1}, {"branch": 3, "at": "q = (0, 1/3, 1/5)", "equivalent_wavevectors": 4, "frequency_cm-1": 33, "speed_km_per_s": 3.5, "lifetime_ps": 6.2, "percent_of_heat": 2.0}], "heat_capacity_weighted_anharmonic_linewidth_percent_of_frequency": 6.4, "cubic_forces_at_classical_thermal_displacements_percent_of_harmonic": 27, "four_phonon_percent_of_heat_carrying_phonons_scattering": 19, "tunnelling_percent_of_conductivity": 30}, "structure": {"cell": {"a": 3.971, "b": 17.741, "c": 12.581}, "sites": [["Sr", "4a", 0, 0.1115, 0], ["Sr", "4a", 0, 0.1262, 0.3504], ["Bi", "4a", 0, 0.2032, 0.646], ["Al", "4a", 0, 0.4505, 0.263], ["S", "4a", 0, 0.0245, 0.6716], ["S", "4a", 0, 0.2867, 0.9951], ["S", "4a", 0, 0.3271, 0.31], ["S", "4a", 0, 0.3484, 0.6729], ["S", "4a", 0, 0.4919, 0.9184]], "relaxed_in": "r²SCAN", "starting_structure": "a calculated one from the Alexandria database"}, "ground_state": {"method": "r²SCAN", "program": "dft", "energy_above_hull_meV_per_atom": 12, "magnetic_order": "none"}, "notes_on_the_results": {"notes": ["The conductivity would be 21% higher without four-phonon scattering, and 1% lower in the relaxation-time approximation.", "Our own correction for the longest sound waves, which phono3py's mesh samples poorly, gives 10% of the conductivity.", "The grains' walls are taken to scatter every phonon. The conductivity in grains includes 0.25 W/(m K) of tunnelling, which was calculated again with the walls' scattering added to the modes' widths. The values by axis within one grain include tunnelling.", "Tunnelling isn't calculated again for the mean values without four-phonon scattering and with one isotope of each element, but is held at 0.25 W/(m K).", "By the fitted force constants, the lowest optical mode at Γ is 38 cm⁻¹, with 48% of its kinetic energy on Bi and 41% on S (23% on S1); and the lowest mode of the waves that double the cell, at q = (0, 0, 1/2), is 28 cm⁻¹, moving the atoms mostly along b, with 42% of its kinetic energy on Bi, 28% on S and 26% on Sr (14% on Sr2 and 12% on Sr1). Under 40 cm⁻¹ the fit can be off by tens of cm⁻¹, and can hide a weak instability. A mode can be low because its atoms are heavy, so these shares needn't show which atom is held most loosely.", "At 600 K its phonons are strongly damped. Heat then also shifts their frequencies, which is left out, and can change the value by a third or more.", "A separate calculation of its harmonic spectrum, by frozen waves, found no imaginary mode at its own wavevectors."]}, "run_times": {"this_property": ["Drawing of randomly displaced supercells: 2 s on 4 vCPUs (AMD EPYC).", "r²SCAN single point, 82 runs: from 10 s (72 atoms, 4 k-points) to 44 s (90 atoms, 12 k-points) on 16 vCPUs, summing to 26 min.", "r²SCAN DFPT permittivity and Born charges with their ground state (18 atoms, 40 k-points, further k-points of its own for the field's response): 39 s on 16 vCPUs (AMD EPYC).", "phono3py and FourPhonon, phonon Boltzmann transport with three-phonon scattering and randomly sampled four-phonon processes, after a fit of force constants to given forces (18 atoms, 390 three-phonon q-points): 5.8 min on 16 vCPUs (AMD EPYC).", "Together these used 8.6 vCPU-hours."]}}